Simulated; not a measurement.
{"formula": "Ba4Sb6O19", "space_group": "I23", "property": "point defect", "of": {"defect": "interstitial H"}, "method": {"name": "HSE06 supercell at one k-point, with the atoms held where r²SCAN left them after a search in PBEsol, and corrected for its size", "program": "VASP 6.6.1, with our DFT code for the band gap and the permittivities, and pydefect 0.10.1 for the correction", "known_error": "Hydrogen's levels were 0.09 eV from measured ones on average in eight semiconductors."}, "notes": ["Only a few of its possible places were calculated, so a lower one may have been missed. Only the nearest neighbours are listed, so longer bonds may be left out.", "The remaining notes are on the crystal's structure and ground state.", "The gap in r²SCAN is typically 20 to 30% too narrow, by our tests."], "caution": "Some of these results are doubtful; see the notes after them.", "values": {"host_band_gap_eV": 2.78, "stable_charges": [1, 0], "transition_levels": [{"charges": "+1/0", "above_valence_band_eV": 2.73, "below_conduction_band_eV": 0.05, "kind": "shallow donor"}]}, "structure": {"cell": {"a": 9.558}, "sites": [["Ba", "8c", 0.1518, 0.1518, 0.1518], ["Sb", "12e", 0.1596, 0.5, 0], ["O", "2a", 0, 0, 0], ["O", "12d", 0.363, 0, 0], ["O", "24f", 0.0179, 0.2907, 0.6575]], "relaxed_in": "r²SCAN", "starting_structure": "a calculated one from the Alexandria database"}, "ground_state": {"method": "r²SCAN", "program": "our DFT code", "energy_above_hull_meV_per_atom": 0, "magnetic_order": "none"}, "notes_on_the_results": {"notes": ["Charges from +1 to −1 were calculated, in a supercell of 58 atoms whose images lie 9.6 Å apart. There, at one k-point, VASP relaxed eleven defect structures with PBEsol, and then, with r²SCAN, the best at each charge that the defect held. A relaxation stops, often at its first step in the second functional, once it is predicted to gain under 4 meV more in the first or 8 meV in the second, and that gain is counted. One that runs out of steps may have up to 50 meV left. The size correction (after Kumagai and Oba) uses a static permittivity of 10.2.", "VASP then ran HSE06 on two of the defect's structures and on the perfect cell, with the atoms held. Those are the states that were stable in r²SCAN or might become so, and the hybrid hasn't tested any other charge. The valence-band top is the perfect cell's highest level, moved by r²SCAN's step from its k-point to the true top, and the gap of 2.8 eV is HSE06's by our DFT code. These values leave out spin–orbit coupling, which narrows the ground state's gap by 0.02 eV.", "As the Fermi level rises through the gap, the defect's charge goes from +1 to 0. (+1/0) is shallow: no deeper state of its electron was found, and a hydrogen-like model with a calculated band mass of 0.39 free-electron masses binds it by roughly 0.052 eV. No negative state was found to be stable in the gap.", "Counting from the valence-band top, the study from r²SCAN's energies, in the same gap, has (+1/0) shallow, about 0.052 eV from its own band's edge by a hydrogen-like model.", "At a charge of +1, it has 1 O at 0.98 Å.", "In HSE06 some of the charge is in a band at a charge of 0, so that state is left out.", "These further numbers aren't settled. A state at a charge of 0 isn't counted, since some of the charge is in a band. If it is counted, then by HSE06's own states, at +1 and 0, (+1/0) lies 0.23 eV inside the conduction band. The energy of so spread an electron depends on the cell. At its one k-point, the perfect crystal's lowest empty level lies 0.49 eV above the conduction-band bottom, and the electron gains up to 0.15 eV by exchange with itself.", "A shallow level's depth isn't the hybrid's own, since the model takes its mass and permittivity from the study in r²SCAN. HSE06 often makes so wide a gap too narrow, by a few tenths of an eV or, in the widest, by over 2 eV, so levels may lie further from one edge or both than is given, and one just inside the true gap may be missed."]}, "run_times": {"this_property": ["Our DFT code, HSE06 single point (29 atoms, 3×3×3 k-mesh): 60 s on 16 vCPUs (Intel Xeon).", "Our DFT code, r²SCAN single point with band energies (29 atoms, 4×4×4 k-mesh, bands at 4 k-points): 27 s on 4 vCPUs (Intel Xeon).", "Our DFT code, r²SCAN DFPT Γ-point phonons, permittivity and Born charges with their ground state (29 atoms, 32 k-points, 32-point k-mesh for the field's response in a reduced basis): 14 min on 16 vCPUs (Intel Xeon).", "pydefect, finite-size charge corrections, 17 runs: 3 to 4 s each on 4 vCPUs (AMD EPYC), summing to 52 s.", "Its runs, timed or not, include those on the perfect crystal, and the semilocal search for the defect's structures."]}}